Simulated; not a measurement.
{"title": "On α-AlF₃(11-20), one Al atom takes 3 acac in exchange for the surface's halide", "sort": "ligand exchange", "process": "A model of a step in thermal atomic layer etching. Materials and reagents are varied systematically, so this pair needn't be a known or workable etch.", "surface": "α-AlF₃(11-20). The reacting atom is one of the top Al atoms, chosen for its low coordination. It starts with 5 F as neighbours, of which 1 F is terminal.", "notation": "Each energy is that of its equation's right side less the left, so it's negative where energy is released. What isn't in square brackets is a gas. acac is acetylacetonate.", "series": [{"series": "On fluorides and fluorinated surfaces, a metal atom takes 3 acac in exchange for the surface's halide", "what_changes": "the surface", "here": "α-AlF₃(11-20)"}, {"series": "On surfaces of AlF₃, a metal atom takes 3 acac in exchange for the surface's halide", "what_changes": "the face or the site", "here": "α-AlF₃(11-20)"}, {"series": "On α-AlF₃(11-20), one Al atom takes 3 of an anionic ligand in exchange for the surface's halide", "what_changes": "the ligand", "here": "acac"}, {"series": "On α-AlF₃(11-20), one Al atom takes one acac after another", "what_changes": "their number", "here": 3}, {"series": "On fluorides and fluorinated surfaces, a metal atom takes as many acac as its valence", "what_changes": "the surface", "here": "α-AlF₃(11-20)"}], "method": {"slab": "The slab was cut from the crystal, at r²SCAN+rVV10's lattice, as a stoichiometric and nonpolar one whose ending the learned potential PET-MAD chose. Both its sides were relaxed in r²SCAN+rVV10 before its lowest atoms were held. For this record DFT relaxed all but the 20 held atoms of the slab's 128 (Al₃₂F₉₆), in a periodic cell of 11.85 by 12.49 Å at 69° (1.39 nm²) that is 30 Å high.", "dft": "Plane-wave PAW DFT in our DFT code, with a cutoff of 570 eV (around which the plane waves fade out), the Γ point alone, Gaussian smearing of 0.02 eV and a dipole correction. Each gas is one molecule in a box, at the same cutoff. Structures were converged on r²SCAN+rVV10's own forces, to 0.03 eV/Å unless a doubt says otherwise, by our optimiser, in which a learned potential only chooses the next point. Each energy is then a single point with a search for lower electronic states, magnetic ones included. The values in HSE06-D3(BJ), rev-vdW-DF2, RPBE and ωB97M-V are such single points on r²SCAN+rVV10's structures, and not those methods' own minima or saddles. RPBE has no dispersion term, so can put a state that dispersion binds, as it does a large adsorbed molecule, far too high.", "search": "Each changed surface was searched with the potential PET-MAD-S 1.6, learned from r²SCAN without spin, with D3(BJ) added, in 432 to 480 relaxations from random starts, short hot dynamics, ligands placed anew and hops of anions. Only forms in which every ligand is whole and bonded to the reacting atom, and no other metal atom has moved by over 1.6 Å, were counted. Those counts include a deeper search, from new starts and with more moves of anions, for the surface with 2 acac on its Al atom and 2 F fewer, the surface with 3 acac on its Al atom and 3 F fewer and the surface without its Al atom and 3 F. The vacancy was also searched without the limit on moves. Molecules' shapes and spins were searched with the learned potential OrbMol-v2. DFT relaxed the lowest one or few of each, and its own lowest is given. A lower form may exist.", "crystal": "The bulk crystal is AlF₃ in the space group R-3c, relaxed in r²SCAN+rVV10, with a 5×5×5 mesh of k-points."}, "known_errors": ["This sort missed our check against the temperatures at which chlorosilanes and TiCl₄ begin to etch fluoride powders, which tests only an order. Over 17 cases, the energy of an atom's whole removal from one flat face in r²SCAN+rVV10 put 28 of 38 like pairs (74%) in the measured order, where the mark was 75% and chance gives 50%. Those cases rest on seven slabs, and no other ligand or sort of surface was tested.", "A search with twice the effort and another seed led DFT to a form of one of the changed surfaces over 0.1 eV lower in 11 of 46 repeated cases (by up to 1.33 eV). Those repeats were made without any deeper search. On halides, slabs with 1.5 to 2.1 times the atoms changed 12 cases' energies by 0.076 eV on average (2.1% of their mean size), and by at most 0.22. VASP, on the same structures and where it found the same total moments, changed 26 cases' energies by 0.035 eV on average (1.3% of their mean size), and by at most 0.18. A finer k-mesh changed 24 cases' energies by 0.007 eV on average (0.2% of their mean size), and by at most 0.08.", "With two or more ligands on the atom, one search alone can miss a far lower form. ", "Molecules and crystals passed our check of the changes between like cases, against measured or tabulated enthalpies, which include the vibrations that these energies lack. r²SCAN+rVV10's mean errors, with their shares of the enthalpies' mean size, were 0.17 eV (5%) for 19 sublimations of halides, 0.10 eV (9%) for 13 gaseous dimers and adducts, 0.31 eV (33%) for 9 gas reactions that each exchange two to four F for Cl (half of it from InF₃ alone) and 0.33 eV (35%) for 4 reactions that form gaseous acetylacetonates. In the first two groups its values mostly lie above the enthalpies. On r²SCAN+rVV10's structures the four shares were 4, 8, 50 and 52% in HSE06-D3(BJ); 11, 10, 39 and 46% in rev-vdW-DF2; 43, 42, 41 and 53% in RPBE; 4, 5, 35 and 24% in ωB97M-V.", "Energies are electronic ones, extrapolated to no smearing, with no zero-point, thermal or entropy terms and no spin–orbit coupling. They hold for this slab and coverage, and the slab's size wasn't varied for this case.", "These are differences between minima. No barrier was calculated, nor any decomposition of the ligands, and each gas is the one written molecule, though some would condense or form larger ones."], "values": [{"quantity": "energy to take up the last ligand from its acid", "definition": "[the surface with 2 acac on its Al atom and 2 F fewer] + Hacac → [the surface with 3 acac on its Al atom and 3 F fewer] + HF", "eV": {"r²SCAN+rVV10": 0.33, "HSE06-D3(BJ)": 0.5, "rev-vdW-DF2": 0.52, "RPBE": 1.99, "ωB97M-V": 0.19}, "agreement": "The 4 methods with dispersion agree on the sign, and span 0.33 eV, or 100% of r²SCAN+rVV10's value. RPBE, without dispersion, has the same sign as r²SCAN+rVV10."}, {"quantity": "energy for the atom to leave with its ligands", "definition": "[the surface with 3 acac on its Al atom and 3 F fewer] → [the surface without its Al atom and 3 F] + Al(acac)₃", "eV": {"r²SCAN+rVV10": 4.61, "HSE06-D3(BJ)": 4.09, "rev-vdW-DF2": 3.61, "RPBE": -0.22, "ωB97M-V": 4.58}, "agreement": "The 4 methods with dispersion agree on the sign, and span 1.00 eV, or 22% of r²SCAN+rVV10's value. RPBE, without dispersion, has the opposite sign to r²SCAN+rVV10."}, {"quantity": "energy for the atom to leave as its plain halide", "definition": "[the starting surface] → [the surface without its Al atom and 3 F] + AlF₃", "eV": {"r²SCAN+rVV10": 4.28, "HSE06-D3(BJ)": 3.91, "rev-vdW-DF2": 3.52, "RPBE": 2.24, "ωB97M-V": 4.06}, "agreement": "The 4 methods with dispersion agree on the sign, and span 0.76 eV, or 18% of r²SCAN+rVV10's value. RPBE, without dispersion, has the same sign as r²SCAN+rVV10."}, {"quantity": "energy of the whole removal from this site", "definition": "[the starting surface] + 3 Hacac → [the surface without its Al atom and 3 F] + Al(acac)₃ + 3 HF", "eV": {"r²SCAN+rVV10": 3.06, "HSE06-D3(BJ)": 2.74, "rev-vdW-DF2": 2.62, "RPBE": 2.03, "ωB97M-V": 2.72}, "agreement": "The 4 methods with dispersion agree on the sign, and span 0.44 eV, or 14% of r²SCAN+rVV10's value. RPBE, without dispersion, has the same sign as r²SCAN+rVV10."}, {"quantity": "energy of the vacancy's healing", "definition": "[the surface without its Al atom and 3 F] → [the surface without its Al atom and 3 F, with its other metal atoms free to change sites]", "eV": {"HSE06-D3(BJ)": -0.85, "rev-vdW-DF2": -0.84, "RPBE": -0.67, "ωB97M-V": -0.92}}, {"quantity": "energy of the whole removal from the bulk crystal", "definition": "[one Al atom's share of the bulk crystal] + 3 Hacac → Al(acac)₃ + 3 HF", "eV": {"r²SCAN+rVV10": 2.22, "HSE06-D3(BJ)": 1.96, "rev-vdW-DF2": 1.93, "RPBE": 1.61, "ωB97M-V": 1.91}, "agreement": "The 4 methods with dispersion agree on the sign, and span 0.31 eV, or 14% of r²SCAN+rVV10's value. RPBE, without dispersion, has the same sign as r²SCAN+rVV10."}, {"quantity": "energy to take up the last ligand from another reagent", "definition": "[the surface with 2 acac on its Al atom and 2 F fewer] + Sn(acac)₂ → [the surface with 3 acac on its Al atom and 3 F fewer] + SnF(acac)", "eV": {"r²SCAN+rVV10": 0.1, "HSE06-D3(BJ)": 0.27, "rev-vdW-DF2": 0.25, "RPBE": 1.43, "ωB97M-V": 0.04}, "agreement": "The 4 methods with dispersion agree on the sign, and span 0.23 eV. RPBE, without dispersion, has the same sign as r²SCAN+rVV10."}, {"quantity": "energy of the whole removal from this site by that reagent", "definition": "[the starting surface] + 3 Sn(acac)₂ → [the surface without its Al atom and 3 F] + Al(acac)₃ + 3 SnF(acac)", "eV": {"r²SCAN+rVV10": 2.38, "HSE06-D3(BJ)": 2.05, "rev-vdW-DF2": 1.83, "RPBE": 0.33, "ωB97M-V": 2.27}, "agreement": "The 4 methods with dispersion agree on the sign, and span 0.55 eV, or 23% of r²SCAN+rVV10's value. RPBE, without dispersion, has the same sign as r²SCAN+rVV10."}], "notes": ["In the search for the surface with 2 acac on its Al atom and 2 F fewer, the learned potential met a form 0.87 eV below its own lowest, in which a ligand was no longer bonded to the reacting atom, and which DFT didn't calculate. That form was passed over, so the state may be metastable.", "In the search for the surface with 3 acac on its Al atom and 3 F fewer, the learned potential met a form 1.47 eV below its own lowest, in which a ligand was no longer bonded to the reacting atom, and which DFT didn't calculate. That form was passed over, so the state may be metastable.", "The energies of leaving and removal are to the vacancy at the atom's own site. Adding the energy of healing gives them once its neighbours have moved."], "states": {"about": "All of these are r²SCAN+rVV10's, unless a key names another method. An atom's number is its place in the cell, and a bonded neighbour is any atom within about 1.3 times the sum of the covalent radii. A slab's gap and edges are those of the whole thin slab at its k-points, surface states and underside included, so they aren't the material's own. Where a molecule has no bound empty level, its LUMO is a state of its box. The dipole is the whole cell's, and is positive where its positive end is on top. Numbers differ from state to state. Positions are those of the reacting atom, its ligands and their bonded neighbours, or of the atoms around a vacancy, with the vacuum along +z.", "each": [{"state": "the starting surface", "formula": "Al₃₂F₉₆", "bonded_neighbours_Å": {"Al32": "F117 1.64, F90 1.76, F87 1.79, F86 1.81, F102 1.83"}, "bonds_that_tie_it_to_the_surface_Å": {"Al32": [1.76, 1.79, 1.81, 1.83]}, "bader_charges_e": {"Al32": 2.65}, "gap_eV": {"r²SCAN+rVV10": 7.12, "HSE06-D3(BJ)": 8.54}, "band_edges_from_the_vacuum_eV": {"r²SCAN+rVV10": {"highest_filled": -10.54, "lowest_empty": -3.43}, "HSE06-D3(BJ)": {"highest_filled": -11.74, "lowest_empty": -3.2}}, "dipole_e_Å": 0.0, "positions_Å": "Al32 2.21 5.83 14.37; F86 1.20 7.26 14.83; F87 0.74 5.15 13.60; F90 2.78 6.72 12.96; F102 3.07 4.34 13.75; F117 3.17 5.92 15.69"}, {"state": "the surface with 2 acac on its Al atom and 2 F fewer", "formula": "Al₃₂C₁₀H₁₄O₄F₉₄", "other_starts_relaxed_by_dft_lie_higher_by_eV": [0.31, 0.33], "bonded_neighbours_Å": {"Al32": "O133 1.79, O141 1.81, F102 1.82, F90 1.85, F87 1.85, F86 1.86"}, "bonds_that_tie_it_to_the_surface_Å": {"Al32": [1.82, 1.85, 1.85, 1.86]}, "ligands'_bonds_to_metal_atoms_Å": ["acac: O127–Al24 1.80, O133–Al32 1.79", "acac: O141–Al32 1.81, O147–Al24 1.79"], "rise_from_its_starting_place_Å": 0.16, "bader_charges_e": {"Al32": 2.66, "O127": -1.37, "O133": -1.38, "O141": -1.37, "O147": -1.38, "sum over the ligands": -1.67}, "gap_eV": {"r²SCAN+rVV10": 3.34, "HSE06-D3(BJ)": 4.16}, "dipole_e_Å": 1.72}, {"state": "the surface with 3 acac on its Al atom and 3 F fewer", "formula": "Al₃₂C₁₅H₂₁O₆F₉₃", "bonded_neighbours_Å": {"Al32": "O126 1.81, O160 1.85, O146 2.01, F101 1.83, F86 1.85, F89 1.88"}, "bonds_that_tie_it_to_the_surface_Å": {"Al32": [1.83, 1.85, 1.88]}, "ligands'_bonds_to_metal_atoms_Å": ["acac: O126–Al32 1.81, O132–Al24 1.80", "acac: O140–Al30 1.87, O146–Al30 1.97, O146–Al32 2.01", "acac: O154–Al24 1.82, O160–Al32 1.85"], "rise_from_its_starting_place_Å": 0.29, "bader_charges_e": {"Al32": 2.65, "O126": -1.37, "O132": -1.38, "O140": -1.31, "O146": -1.4, "O154": -1.36, "O160": -1.36, "sum over the ligands": -2.53}, "gap_eV": {"r²SCAN+rVV10": 3.21, "HSE06-D3(BJ)": 4.05}, "band_edges_from_the_vacuum_eV": {"r²SCAN+rVV10": {"highest_filled": -5.67, "lowest_empty": -2.46}, "HSE06-D3(BJ)": {"highest_filled": -6.12, "lowest_empty": -2.08}}, "dipole_e_Å": 2.36, "positions_Å": "Al24 3.93 2.91 14.48; Al30 0.13 8.83 14.41; Al32 2.12 5.76 14.66; F86 0.72 5.17 13.60; F89 2.69 6.72 13.14; F101 3.01 4.36 13.89; O126 3.49 6.54 15.55; C127 4.14 6.70 16.64; C128 4.10 8.08 17.24; C129 4.89 5.72 17.29; C130 5.12 4.41 16.86; C131 6.09 3.54 17.58; O132 4.56 3.93 15.82; H133 3.40 8.08 18.07; H134 3.76 8.81 16.50; H135 5.08 8.37 17.62; H136 5.43 6.04 18.17; H137 7.04 3.58 17.05; H138 5.75 2.50 17.57; H139 6.27 3.87 18.60; O140 1.03 9.74 15.77; C141 0.93 9.41 16.98; C142 1.28 10.43 18.00; C143 0.41 8.14 17.35; C144 0.21 7.13 16.43; C145 -0.77 6.05 16.69; O146 0.80 7.17 15.22; H147 1.37 10.02 19.00; H148 0.48 11.19 17.98; H149 2.20 10.94 17.68; H150 0.02 8.01 18.35; H151 -0.89 5.86 17.76; H152 -0.57 5.13 16.16; H153 -1.72 6.47 16.34; O154 2.55 2.16 15.40; C155 2.39 1.91 16.64; C156 2.45 0.48 17.07; C157 2.15 2.90 17.58; C158 1.90 4.25 17.30; C159 1.78 5.16 18.49; O160 1.73 4.71 16.13; H161 1.50 0.00 16.84; H162 2.62 0.38 18.14; H163 3.23 -0.05 16.51; H164 2.13 2.62 18.63; H165 2.53 4.90 19.24; H166 0.80 5.03 18.95; H167 1.89 6.21 18.21"}, {"state": "Hacac", "formula": "C₅H₈O₂", "bonded_neighbours_Å": {"H1": "O8 1.03"}, "bader_charges_e": {"H1": 0.65, "O8": -1.2}}, {"state": "HF", "formula": "HF", "bonded_neighbours_Å": {"H1": "F2 0.92"}, "bader_charges_e": {"H1": 0.72, "F2": -0.72}}, {"state": "the surface without its Al atom and 3 F", "formula": "Al₃₁F₉₃", "other_starts_relaxed_by_dft_lie_higher_by_eV": [0.06, 0.1, 0.26, 0.53], "bonded_neighbours_Å": {"F113": "Al21 1.68", "F85": "Al16 1.67", "Al21": "F113 1.68, F88 1.82, F90 1.83, F87 1.83, F101 1.85, F89 1.87", "Al30": "F112 1.61, F73 1.71, F83 1.71, F108 1.75", "Al24": "F116 1.61, F106 1.71, F98 1.71, F104 1.71"}, "gap_eV": {"r²SCAN+rVV10": 6.67, "HSE06-D3(BJ)": 8.06}, "dipole_e_Å": 0.44, "positions_Å": "Al21 15.94 7.26 12.10; Al24 15.96 2.72 14.42; Al30 12.26 8.63 14.19; F85 12.39 5.20 13.55; F113 14.55 6.82 12.94"}, {"state": "Al(acac)₃", "formula": "AlC₁₅H₂₁O₆", "bonded_neighbours_Å": {"Al1": "O8 1.88, O2 1.88, O36 1.88, O16 1.88, O30 1.88, O22 1.88"}, "bader_charges_e": {"Al1": 2.62, "O2": -1.32, "O8": -1.32, "O16": -1.32, "O22": -1.32, "O30": -1.32, "O36": -1.32}, "homo_lumo_gap_eV": {"r²SCAN+rVV10": 3.59, "HSE06-D3(BJ)": 4.42}, "positions_Å": "Al1 10.84 9.76 11.18; O2 11.13 9.95 13.03; C3 12.07 9.47 13.73; C4 12.01 9.80 15.20; C5 13.12 8.70 13.23; C6 13.22 8.37 11.87; C7 14.37 7.53 11.39; O8 12.39 8.73 10.98; H9 12.02 10.88 15.32; H10 12.83 9.36 15.76; H11 11.06 9.44 15.60; H12 13.87 8.33 13.91; H13 13.98 6.63 10.92; H14 15.05 7.25 12.19; H15 14.91 8.08 10.62; O16 9.86 8.18 11.48; C17 8.62 8.04 11.68; C18 8.15 6.63 11.88; C19 7.70 9.10 11.73; C20 8.09 10.43 11.56; C21 7.06 11.53 11.63; O22 9.28 10.81 11.35; H23 8.40 6.05 10.99; H24 7.08 6.57 12.06; H25 8.69 6.19 12.71; H26 6.66 8.88 11.91; H27 7.09 12.09 10.70; H28 7.34 12.22 12.43; H29 6.06 11.15 11.80; O30 10.51 9.58 9.33; C31 10.87 10.33 8.38; C32 10.44 9.91 7.01; C33 11.63 11.50 8.55; C34 12.07 11.94 9.80; C35 12.88 13.19 9.92; O36 11.83 11.34 10.89; H37 9.35 9.84 6.99; H38 10.82 8.91 6.81; H39 10.77 10.59 6.24; H40 11.89 12.08 7.67; H41 12.35 13.90 10.56; H42 13.08 13.66 8.95; H43 13.83 12.96 10.41"}, {"state": "AlF₃", "formula": "AlF₃", "bonded_neighbours_Å": {"Al1": "F4 1.63, F3 1.63, F2 1.63"}, "bader_charges_e": {"Al1": 2.6, "F4": -0.87}}, {"state": "the surface without its Al atom and 3 F, with its other metal atoms free to change sites", "formula": "Al₃₁F₉₃", "other_starts_relaxed_by_dft_lie_higher_by_eV": [0.0, 0.1], "bonded_neighbours_Å": {"F88": "Al30 1.76, Al21 1.79", "F85": "Al16 1.80, Al30 1.84", "Al30": "F113 1.63, F88 1.76, F73 1.78, F85 1.84, F83 1.87", "F100": "Al24 1.64", "Al27": "F111 1.62, F108 1.68, F109 1.72, F107 1.72"}, "gap_eV": {"r²SCAN+rVV10": 6.77, "HSE06-D3(BJ)": 8.18}, "dipole_e_Å": 0.13}, {"state": "Sn(acac)₂", "formula": "SnC₁₀H₁₄O₄", "bonded_neighbours_Å": {"Sn1": "O8 2.15, O22 2.15, O2 2.26, O16 2.26"}, "bader_charges_e": {"Sn1": 1.45, "O22": -1.25}}, {"state": "SnF(acac)", "formula": "SnC₅H₇O₂F", "bonded_neighbours_Å": {"Sn1": "F2 1.96, O9 2.13, O3 2.13"}, "bader_charges_e": {"Sn1": 1.44, "F2": -0.76, "O9": -1.25}}]}, "run_times": ["r²SCAN+rVV10 relaxation in our DFT code, with the learned potential PET-MAD choosing the steps, 13 runs (124 to 167 atoms): 43 to 328 s each on 16 vCPUs (AMD EPYC, Intel Xeon).", "r²SCAN+rVV10 single point in our DFT code, with a search for lower electronic states, 13 runs (124 to 167 atoms): 50 to 136 s each on 16 vCPUs (AMD EPYC, Intel Xeon).", "search for low forms with the learned potential PET-MAD and D3(BJ), 9 runs (124 to 167 atoms): 1,424 to 6,169 s each on 16 vCPUs (AMD EPYC, Intel Xeon).", "search for low forms with the learned potential PET-MAD and D3(BJ) (128 atoms): 2,065 s on 32 vCPUs (Intel Xeon).", "rev-vdW-DF2 single point in our DFT code, with a search for lower electronic states, 5 runs (124 to 167 atoms): 34 to 121 s each on 16 vCPUs (AMD EPYC, AMD EPYC 9755, Intel Xeon).", "RPBE single point in our DFT code, with a search for lower electronic states, 5 runs (124 to 167 atoms): 24 to 78 s each on 16 vCPUs (AMD EPYC, Intel Xeon).", "HSE06-D3(BJ) single point in our DFT code, with a search for lower electronic states, 3 runs (124 to 128 atoms): 11 s each on one H200.", "ωB97M-V single point in our DFT code, with a search for lower electronic states, 3 runs (124 to 128 atoms): 23 to 42 s each on one H200.", "HSE06-D3(BJ) single point in our DFT code, with a search for lower electronic states, 2 runs (154 to 167 atoms): 345 to 827 s each on 16 vCPUs (AMD EPYC, Intel Xeon).", "ωB97M-V single point in our DFT code, with a search for lower electronic states, 2 runs (154 to 167 atoms): 901 to 3,041 s each on 16 vCPUs (AMD EPYC, Intel Xeon).", "search for a molecule's low forms with the learned potential OrbMol-v2, 6 runs (2 to 43 atoms): 16 to 1,112 s each on 8 vCPUs (AMD EPYC).", "r²SCAN+rVV10 relaxation of a molecule in our DFT code, with the learned potential OrbMol-v2 choosing the steps, 6 runs (2 to 43 atoms): 12 to 823 s each on 16 vCPUs (AMD EPYC).", "r²SCAN+rVV10 single point of a molecule in our DFT code, with a search for lower electronic states, 4 runs (2 to 16 atoms): 29 to 53 s each on 8 vCPUs (AMD EPYC).", "rev-vdW-DF2 single point of a molecule in our DFT code, with a search for lower electronic states, 4 runs (2 to 16 atoms): 18 to 34 s each on 8 vCPUs (AMD EPYC).", "RPBE single point of a molecule in our DFT code, with a search for lower electronic states, 4 runs (2 to 16 atoms): 9 to 20 s each on 8 vCPUs (AMD EPYC).", "HSE06-D3(BJ) single point of a molecule in our DFT code, with a search for lower electronic states, 3 runs (15 to 29 atoms): 13 to 19 s each on one H200.", "ωB97M-V single point of a molecule in our DFT code, with a search for lower electronic states, 4 runs (15 to 43 atoms): 21 to 31 s each on one H200.", "HSE06-D3(BJ) single point of a molecule in our DFT code, with a search for lower electronic states, 2 runs (2 to 4 atoms): 19 to 20 s each on 8 vCPUs (AMD EPYC).", "ωB97M-V single point of a molecule in our DFT code, with a search for lower electronic states, 2 runs (2 to 4 atoms): 63 to 66 s each on 8 vCPUs (AMD EPYC).", "r²SCAN+rVV10 single point of a molecule in our DFT code, with a search for lower electronic states, 2 runs (29 to 43 atoms): 47 to 74 s each on 16 vCPUs (AMD EPYC).", "rev-vdW-DF2 single point of a molecule in our DFT code, with a search for lower electronic states, 2 runs (29 to 43 atoms): 32 to 47 s each on 16 vCPUs (AMD EPYC).", "RPBE single point of a molecule in our DFT code, with a search for lower electronic states, 2 runs (29 to 43 atoms): 17 to 28 s each on 16 vCPUs (AMD EPYC).", "HSE06-D3(BJ) single point of a molecule in our DFT code, with a search for lower electronic states (43 atoms): 22 s on one H100.", "r²SCAN+rVV10 single point of the bulk crystal in our DFT code, with a search for lower electronic states (8 atoms): 4 s on 16 vCPUs (AMD EPYC).", "rev-vdW-DF2 single point of the bulk crystal in our DFT code, with a search for lower electronic states (8 atoms): 4 s on 16 vCPUs (AMD EPYC).", "RPBE single point of the bulk crystal in our DFT code, with a search for lower electronic states (8 atoms): 3 s on 16 vCPUs (AMD EPYC).", "HSE06-D3(BJ) single point of the bulk crystal in our DFT code, with a search for lower electronic states (8 atoms): 42 s on 16 vCPUs (AMD EPYC).", "ωB97M-V single point of the bulk crystal in our DFT code, with a search for lower electronic states (8 atoms): 23 s on one H200."]}